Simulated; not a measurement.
{"formula": "SiC3H9Cl", "space_group": "P2_1/m", "property": "refractive index and optical absorption", "method": {"name": "r²SCAN+rVV10 by independent particles, moved to HSE06's gap, without excitons, local fields, phonons or spin–orbit coupling", "program": "dft", "known_error": "In our tests on three crystals of molecules or rare-gas atoms the refractive index was 6 to 9% too high, partly because their relaxed cells are denser than the measured ones."}, "notes": ["The onsets rest on HSE06's gap, which is too narrow in such crystals, and leave out excitons, which lower a real edge and so take back much of that error, or reverse it. In our two tests, that gap lay 0.3 and 0.4 eV above the measured edge of absorption.", "The remaining notes are on the crystal's structure and ground state.", "In a crystal of molecules, the gap in r²SCAN+rVV10 was typically 35 to 45% narrower than by G₀W₀ in our tests."], "values": {"refractive_index_at_long_wavelengths": 1.57, "electronic_permittivity": 2.45, "refractive_index_at_589_nm": 1.58, "refractive_index_at_589_nm_by_polarisation": {"along c": 1.56, "along b": 1.57, "along a": 1.61}, "birefringence_at_long_wavelengths": 0.043, "birefringence_at_589_nm": 0.045, "abbe_number": 57, "onset_of_direct_absorption_at_1_per_μm_eV": 7.37, "onset_above_band_gap_eV": 0.06, "onset_of_direct_absorption_at_10_per_μm_eV": 8.39, "direct_absorption_at_589_nm_per_μm": 0, "efficiency_of_an_ideal_solar_cell_0.5_μm_thick_by_direct_absorption_percent": 0.0}, "structure": {"cell": {"a": 6.113, "b": 7.554, "c": 6.532, "beta": 91.5}, "sites": [["Si", "2e", 0.1778, 0.25, 0.3184], ["C", "2e", 0.2688, 0.25, 0.5915], ["C", "4f", 0.2597, 0.0457, 0.1827], ["H", "2e", 0.4475, 0.25, 0.6032], ["H", "4f", 0.1971, 0.0441, 0.0247], ["H", "4f", 0.2099, 0.1323, 0.6697], ["H", "4f", 0.2005, 0.5726, 0.26], ["H", "4f", 0.4382, 0.0379, 0.1796], ["Cl", "2e", 0.8322, 0.25, 0.3176]], "relaxed_in": "r²SCAN+rVV10", "starting_structure": "a measured one from the Crystallography Open Database"}, "ground_state": {"method": "r²SCAN+rVV10", "program": "dft", "energy_above_hull_meV_per_atom": 10, "magnetic_order": "none"}, "notes_on_the_results": {"notes": ["Every transition is moved up by 0.94 eV, which makes the least direct gap 7.31 eV, as in HSE06. That is also its band gap.", "The transition across r²SCAN+rVV10's least direct gap, at Γ, is allowed: its Kane energy 2|p|²/m is 2.13 eV, as a mean over polarisations. Another strong transition lies only 0.10 eV higher, and isn't counted.", "Some polarisation reaches 1 per μm at 7.32 eV, and at 8.17 eV all of them do, a spread of 0.86 eV. The first polarisation lies along b and the last nearly perpendicular to the bc plane, 90° apart.", "Up to 14 eV, the mean ε₂, smoothed by 0.1 eV, has peaks of 5.9 at 10.1 eV and 4.3 at 11.7 eV.", "The remaining notes are on the crystal's structure and ground state.", "Its volume ends 8% smaller than in the measured structure from which it began. The calculation leaves out thermal and zero-point expansion."]}, "run_times": {"this_property": ["HSE06 single point with band energies (28 atoms, 3×3×3 k-mesh, bands at 9 k-points): 14 s on 16 vCPUs (AMD EPYC).", "r²SCAN+rVV10 single point with independent-particle optics (28 atoms, 60 k-points, 108 bands, k·p interpolation between the k-points): 18 s on 16 vCPUs (AMD EPYC).", "r²SCAN+rVV10 single point with independent-particle optics (28 atoms, 60 k-points, 1 k-point for the optics, 51 empty bands): 9 s on 16 vCPUs (AMD EPYC).", "Together these used 11 vCPU-minutes."]}}